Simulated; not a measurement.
{"formula": "Y6RuTe2", "space_group": "P-62m", "property": "plasma frequency and Fermi velocity", "method": {"name": "r²SCAN+rVV10", "program": "The DFT code and BoltzTraP2 26.3.1", "known_error": "In our tests on 28 metals, its plasma frequencies missed the measured ones by 13% in the median and were mostly too high, most of all in the magnets Fe and FeSn, at 1.7 and 2.6 times the measured."}, "notes": ["BoltzTraP2 interpolated the bands from 510 irreducible k-points. The sums over the Fermi surface are at 300 K, without spin–orbit coupling. The plasma frequency is Drude's, unscreened. All electrons are taken to have one mean free path λ, which isn't calculated. Correlations that make electrons heavier are left out."], "values": {"plasma_frequency_eV": 1.69, "rms_fermi_velocity_1e5_m_per_s": 2.02, "resistivity_times_mean_free_path_1e-16_ohm_m2": 37.8, "lowest_plasma_frequency_eV": 1.65, "highest_plasma_frequency_eV": 1.77, "resistivity_times_mean_free_path_along_best_axis_1e-16_ohm_m2": 33.2, "resistivity_times_mean_free_path_along_worst_axis_1e-16_ohm_m2": 40.7}, "structure": {"cell": {"a": 8.286, "c": 4.035}, "sites": [["Y", "3f", 0.3954, 0, 0], ["Y", "3g", 0.7612, 0, 0.5], ["Ru", "1a", 0, 0, 0], ["Te", "2d", "1/3", "2/3", 0.5]], "relaxed_in": "r²SCAN+rVV10", "starting_structure": "a calculated one from the Alexandria database"}, "ground_state": {"method": "r²SCAN+rVV10", "program": "dft", "energy_above_hull_meV_per_atom": 1, "magnetic_order": "none"}, "notes_on_the_results": {"notes": ["The plasma frequency is 1.65 eV in the ab plane and 1.77 along c, with a root mean square of 1.69. On their own k-mesh, these sums have 0.71 states per eV and atom at the Fermi level.", "The resistivity times λ is 40.7 × 10⁻¹⁶ Ω m² in the ab plane and 33.2 along c, with a harmonic mean of 37.8."]}, "run_times": {"this_property": ["r²SCAN+rVV10 single point with band energies, 7 runs (9 atoms, 250 k-points): from 10 s (bands at 49 k-points) to 31 s (bands at 320 k-points) on 16 vCPUs (AMD EPYC), summing to 2.4 min.", "BoltzTraP2, band interpolation and Boltzmann transport, 4 runs (9 atoms, 9 bands): from 4 s (49 irreducible k-points) to 6 s (510 irreducible k-points) on 4 vCPUs (AMD EPYC), summing to 19 s.", "Together these used 40 vCPU-minutes."]}}